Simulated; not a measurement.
{"formula": "RbCo5S8", "space_group": "C2/m", "property": "band gap", "method": {"name": "HSE06, without phonons or spin–orbit coupling, but for the values that name the coupling", "program": "dft", "known_error": "In our tests on eight compounds of Cr, Fe, Co or Ni without moments, HSE06's gap was always wider than the measured one, by 0.5 to 2.3 eV, about as much as it lay above plain r²SCAN's."}, "notes": ["If this gap lies between the filled and the empty d levels of Co, HSE06 may overstate it, since in pyrite it sets such levels over 1 eV farther apart than GW does (Zhang and Jiang, 2021, Front. Chem. 9, 747972).", "HSE06's band edges were sought on its k-mesh, at points where the ground state's bands lie at or near their edges, and where its own levels pointed to a narrower gap. So a place that symmetry doesn't fix is usually taken from those bands, and is only rough.", "Coordinates of k are in the reciprocal axes of the conventional cell."], "values": {"band_gap_eV": 1.27, "gap_type": "indirect", "valence_top_at": "Γ", "conduction_bottom_at": "near k = (0.06, 0.4, 0.48)", "least_direct_gap_eV": 1.65, "least_direct_gap_at": "near k = (0.33, 0.1, 0.06)", "band_gap_with_spin_orbit_eV": 1.26}, "structure": {"cell": {"a": 17.281, "b": 3.34, "c": 8.25, "beta": 106.01}, "sites": [["Rb", "2a", 0, 0, 0], ["Co", "2d", 0, 0.5, 0.5], ["Co", "4i", 0.16, 0, 0.4779], ["Co", "4i", 0.2041, 0, 0.8271], ["S", "4i", 0.0773, 0, 0.6371], ["S", "4i", 0.2604, 0, 0.3449], ["S", "4i", 0.3232, 0, 0.018], ["S", "4i", 0.4126, 0, 0.6607]], "relaxed_in": "r²SCAN", "starting_structure": "a calculated one from the Alexandria database"}, "ground_state": {"method": "r²SCAN", "program": "dft", "energy_above_hull_meV_per_atom": 15, "band_gap_eV": 0.48, "magnetic_order": "none"}, "notes_on_the_results": {"notes": ["The gap with spin–orbit coupling is HSE06's, less the 0.01 eV that the coupling takes from the gap in r²SCAN on this structure."]}, "run_times": {"this_property": ["HSE06 single point with band energies (14 atoms, 80 k-points, bands at 8 k-points): 30 s on 16 vCPUs (AMD EPYC).", "r²SCAN+SOC single point with band energies (14 atoms, 80 k-points, with a search for the band edges over many further k-points): 34 s on 16 vCPUs (Intel Xeon).", "Together these used 17 vCPU-minutes.", "Of these, the runs added for a study of the band edges with spin–orbit coupling (methods run: r²SCAN+SOC) used 9.1 vCPU-minutes.", "A calculation may also rest on runs that weren't added for it."]}}